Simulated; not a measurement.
{"formula": "RhGe2Te2Se2", "space_group": "C2/m", "property": "one free layer's structure and bands, and the energy to peel it off the crystal", "method": {"name": "r²SCAN+rVV10", "program": "dft", "known_error": "In our tests its exfoliation energies lay within the wide scatter of measurements for three crystals and 35% under the one measurement for a fourth, and of gapless layers only graphene has been compared, whose work function it put 0.3 eV too low."}, "notes": ["Energies are for each Å² that the layer has in the crystal.", "The layer's values leave out spin–orbit coupling.", "The shortest contact between the crystal's layers is Se–Se.", "The layer was relaxed with about 14 Å of vacuum between its images, keeping its symmetry, and wasn't tested for distortions or unstable vibrations. Its cell is converged to about 0.3% by its stress, with any steps made between relaxations in fixed cells.", "The space group and the ground state are the bulk crystal's, as are the sizes of the errors in the later notes, though their warnings about the method hold for the layer too."], "structure": {"free_layer": {"layer_group_in_its_standard_setting": "c2/m11", "cell": {"a": 3.594, "b": 5.986, "gamma": 107.47}, "columns": ["element", "x", "y", "height_Å"], "atoms": [["Rh", 0.0, 0.0, 0.0], ["Ge", 0.1649, 0.3297, -1.589], ["Ge", 0.8351, 0.6703, 1.589], ["Te", 0.4007, 0.8015, -1.59], ["Te", 0.5992, 0.1985, 1.59], ["Se", 0.6735, 0.3471, -3.214], ["Se", 0.3265, 0.653, 3.214]], "relaxed_in": "r²SCAN+rVV10"}, "bulk_crystal": {"cell": {"a": 11.431, "b": 3.797, "c": 8.654, "beta": 116.2}, "sites": [["Rh", "2a", 0, 0, 0], ["Ge", "4i", 0.2341, 0, 0.1931], ["Te", "4i", 0.4662, 0, 0.1862], ["Se", "4i", 0.1856, 0, 0.6049]], "relaxed_in": "r²SCAN+rVV10", "starting_structure": "a calculated one from the Alexandria database"}}, "values": {"exfoliation_energy_meV_per_Å2": 30.0, "exfoliation_energy_meV_per_atom": 93, "layer_band_gap_eV": 0.0, "layer_states_at_fermi_level_per_eV_per_atom": 0.55, "layer_work_function_eV": 5.65, "layer_magnetic_order": "none", "layer_thickness_between_outermost_nuclei_Å": 6.43, "layer_strain_when_freed_percent": {"least": -5.4, "greatest": -0.1}, "layer_spacing_in_the_crystal_Å": 7.77, "shortest_contact_between_layers_Å": 3.38}, "ground_state": {"method": "r²SCAN+rVV10", "program": "dft", "energy_above_hull_meV_per_atom": 84, "magnetic_order": "none"}, "run_times": {"this_property": ["r²SCAN+rVV10 single point, 10 runs (7 atoms): from 8 s (135 k-points, cell with vacuum) to 29 s (1,215 k-points) on 16 vCPUs (AMD EPYC), summing to 3.3 min.", "r²SCAN+rVV10 relaxation in a fixed cell, 10 runs (7 atoms, 135 k-points, cell with vacuum): from 11 s (5 steps) to 27 s (7 steps) on 16 vCPUs, summing to 3.1 min.", "r²SCAN+rVV10 single point with band energies (7 atoms, 256 k-points, bands at 182 k-points, cell with vacuum): 18 s on 16 vCPUs (AMD EPYC).", "Together these used 1.8 vCPU-hours."]}}